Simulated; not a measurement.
{"material": "amorphous SiO₂/largely crystalline HfO₂ with an oxide layer of 50% Ge and 50% Zr", "family": "dipole layers between amorphous silica and largely crystalline hafnia", "design": {"dopant": "Ge", "codopant": "Zr", "share": 50}, "added_cations_1e14_per_cm2": {"Ge": 3.63, "Zr": 3.63}, "method": "Learned potentials made this structure. NEP89 quenched the two films, and PET-MAD relaxed them, and then, with every mass set to 25 u, melted the middle of the stack at 5000 K, held it at 3200 K for 4.5 ps, cooled it to 1400 K in 9 ps and then to 100 K, and relaxed it. r²SCAN at 500 eV (PAW, Γ point, dipole correction) then relaxed it for up to 12 steps, towards 0.12 eV/Å. Atoms tagged 0 stayed where the potentials put them, and those tagged 2 moved as one body. The undoped stacks' and crystalline oxides' values were calculated beforehand in the DFT code, with the same PAW files. A threshold shift is the vacuum step of a blank, which is the same stack with a layer of HfO₂, less this stack's.", "check_against_measurements": "This method missed its check: for six elements, differences between mean shifts were 0.32 V off, where 0.25 was allowed and predicting no change gives 0.44. That supports a large change's direction, and not its size. The other quantities are unchecked. No measured shift was compared for Ge. No measured shift was compared for Zr.", "limits": "There is no silicon channel, gate metal or fixed charge, and the layer was put at the interface by hand. The potentials have no explicit long-range electrostatics. PET-MAD's energies favour large dipoles more than r²SCAN's do, so it probably exaggerates differences between layers. The slab's free faces can set its gap. The melt's height is fixed by an assumed volume for each oxide, which the added thickness mostly repeats.", "note": "This is one small glass. Its step scatters from glass to glass by 0.6 to 1.2 V, depending on the layer, so only the mean of many is a prediction. A state's shares are as the DFT code divides it among the atoms, and another division would give other shares.", "zero_of_the_shifts": "The blank only adds HfO₂ to HfO₂, which should shift nothing, yet its vacuum step lies 0.26 ± 0.05 V from that of the stack with no layer, for an unknown cause. So the zero of these shifts is unsure by about that much, and those from the blank were mostly more negative than the measured ones. This layer's mean shift is negative from the blank and positive from the stack with no layer, so the calculation doesn't show which way it moves a threshold.", "threshold_shift_of_all_cells_V": {"mean": -0.046, "standard_error": 0.062, "cells": 127, "mean_from_the_stack_with_no_layer": 0.218}, "r2SCAN": {"vacuum_step_hafnia_less_silica_eV": -1.582, "slab_gap_eV": 4.062, "highest_filled_state_shares": {"Si": 0.0, "O": 0.93, "Hf": 0.03, "Ge": 0.0, "Zr": 0.03}, "lowest_empty_state_shares": {"Si": 0.0, "O": 0.51, "Hf": 0.21, "Ge": 0.26, "Zr": 0.02}, "threshold_shift_V": -0.251, "largest_force_left_eV_per_angstrom": 0.108, "dopants": {"Ge": {"effective_coordination_number": 3.97, "oxygen_bond_angstrom": 1.745, "share_of_its_oxygens_on_Si": 0.27, "share_of_its_oxygens_on_Hf": 0.53}, "Zr": {"effective_coordination_number": 4.63, "oxygen_bond_angstrom": 2.038, "share_of_its_oxygens_on_Si": 0.35, "share_of_its_oxygens_on_Hf": 0.41}}, "Si_O_Si_bridges": 43, "oxygens_on_one_Si": 10, "O_O_bonds": 0}, "structure_from_the_learned_potentials": {"cell_angstrom": [10.5, 10.5, 29.0], "elements": "Si O O O O Si O Si O O O O O O O O Si O O O O Si Si O Si Si Si Si O O O O O O O O O Si O O O Si Si O O O Si O Si Si Si Si O O Si O O O O O O O Si Si O O Si Si O Si O O Hf O O O Hf O O Hf O Hf Hf Hf O O O Hf Hf Hf O O O O O O O O O O O Hf O Hf Hf O O O Hf Hf O Hf O Hf O O O O O Hf Hf O O O O O Hf O O O O Hf Hf O Hf O O O O O O O Hf Hf O O Ge Ge O Zr O O O Ge O O Zr O O Ge O O O O O Zr Zr O", "tags": "111110011001101000000000011101110111111111001001100110110110101100000001212111111121211212121212122122221121111111212222212221112212211122221222111111111111111111111111", "positions_angstrom": [[1.433, 9.37, 11.278], [5.743, 3.655, 10.83], [8.482, 1.335, 14.364], [1.779, 7.779, 11.244], [4.077, 0.293, 10.217], [8.188, 0.898, 6.746], [1.486, 5.811, 5.097], [3.357, 1.075, 11.449], [9.322, 7.124, 12.081], [5.612, 6.841, 7.094], [10.018, 4.666, 8.357], [8.128, 3.147, 9.684], [9.089, 4.941, 13.536], [2.063, 1.444, 7.717], [8.616, 9.089, 10.431], [3.98, 1.221, 5.769], [5.26, 0.381, 6.339], [0.76, 6.857, 7.413], [5.217, 0.581, 7.94], [10.128, 4.132, 5.85], [8.543, 2.496, 7.073], [6.962, 6.324, 7.892], [1.515, 7.2, 6.006], [6.756, 0.891, 5.934], [4.861, 9.972, 9.048], [2.347, 6.236, 11.014], [9.427, 2.431, 10.401], [7.791, 1.574, 12.917], [9.312, 0.175, 5.772], [2.249, 2.219, 11.047], [7.963, 5.13, 11.222], [3.944, 6.42, 11.284], [3.102, 7.544, 6.22], [0.022, 9.493, 12.058], [4.407, 1.967, 12.296], [2.55, 10.245, 12.198], [6.224, 9.393, 9.676], [8.306, 5.946, 12.545], [1.467, 10.177, 9.87], [10.273, 1.572, 9.283], [6.517, 5.385, 9.126], [5.428, 3.224, 12.374], [1.259, 4.335, 5.811], [4.125, 8.691, 8.355], [1.762, 5.808, 9.567], [7.865, 5.227, 7.027], [2.407, 1.551, 6.087], [8.132, 9.036, 13.231], [9.162, 4.799, 15.148], [0.943, 5.465, 8.234], [9.067, 4.085, 7.106], [7.715, 9.162, 9.091], [6.898, 2.923, 13.016], [0.387, 9.993, 7.636], [9.096, 8.721, 11.949], [8.57, 4.618, 18.429], [1.448, 0.438, 5.391], [8.821, 1.575, 11.654], [3.85, 0.486, 14.416], [7.754, 7.709, 8.325], [10.475, 3.464, 11.069], [8.077, 10.421, 8.091], [7.079, 4.305, 10.192], [1.376, 3.365, 11.881], [0.643, 8.482, 5.454], [5.111, 9.277, 6.015], [0.287, 9.986, 6.013], [4.492, 8.036, 6.898], [2.027, 2.975, 5.353], [0.948, 0.635, 8.638], [1.867, 4.512, 7.314], [1.93, 4.912, 11.914], [8.535, 9.704, 22.364], [3.476, 4.496, 18.167], [4.654, 9.698, 23.85], [8.775, 2.703, 20.216], [10.17, 0.893, 19.702], [9.031, 1.449, 17.948], [0.777, 6.292, 19.908], [2.252, 6.152, 18.548], [3.104, 7.199, 13.996], [4.917, 8.002, 19.814], [0.7, 0.943, 23.461], [2.352, 9.72, 18.458], [7.42, 0.956, 22.081], [8.792, 6.231, 20.344], [6.044, 4.134, 17.915], [5.952, 0.95, 23.475], [5.764, 4.29, 15.926], [3.292, 6.188, 22.37], [5.981, 9.625, 19.466], [1.845, 9.69, 23.889], [1.001, 4.425, 18.214], [4.654, 6.192, 23.852], [4.903, 2.647, 15.605], [1.847, 6.188, 23.889], [3.252, 9.629, 16.464], [7.1, 6.204, 23.903], [1.85, 2.689, 23.888], [3.551, 9.775, 20.222], [4.704, 4.448, 21.887], [0.703, 7.941, 23.466], [4.701, 0.946, 21.889], [0.702, 4.441, 23.465], [2.158, 2.704, 18.36], [6.184, 6.39, 19.301], [4.658, 2.7, 23.844], [8.801, 7.515, 18.155], [7.539, 2.758, 18.537], [10.092, 8.131, 19.771], [3.673, 6.065, 20.228], [5.015, 0.828, 19.784], [6.903, 6.502, 13.134], [10.217, 4.417, 19.783], [9.947, 0.955, 21.877], [6.099, 2.571, 19.93], [9.952, 7.949, 21.882], [4.705, 7.94, 21.892], [9.905, 9.704, 23.835], [5.951, 4.45, 23.477], [8.538, 6.204, 22.37], [3.483, 7.875, 18.475], [7.423, 7.952, 22.084], [7.1, 2.702, 23.897], [7.097, 9.702, 23.894], [8.872, 9.741, 20.21], [4.809, 4.327, 19.657], [4.714, 5.963, 15.577], [2.174, 0.941, 22.073], [9.906, 6.199, 23.843], [0.783, 2.666, 19.957], [8.536, 2.705, 22.366], [3.29, 9.692, 22.372], [1.182, 0.868, 18.25], [4.676, 0.776, 16.167], [1.909, 6.596, 16.561], [9.949, 4.452, 21.881], [2.178, 7.939, 22.08], [7.422, 4.457, 22.086], [2.174, 4.44, 22.075], [4.929, 4.474, 13.274], [9.908, 2.7, 23.837], [5.953, 7.948, 23.479], [3.29, 2.692, 22.367], [0.894, 9.689, 20.038], [6.619, 0.48, 12.579], [7.872, 6.222, 18.835], [1.366, 3.258, 15.025], [6.524, 1.317, 17.387], [4.903, 6.51, 13.019], [2.395, 4.604, 14.637], [0.847, 8.274, 18.038], [1.008, 8.894, 14.895], [6.501, 9.614, 13.635], [9.556, 6.256, 15.709], [1.212, 2.69, 13.363], [10.39, 7.972, 16.227], [7.711, 4.281, 15.685], [9.067, 9.44, 16.305], [2.958, 6.051, 15.324], [3.532, 2.747, 20.126], [6.377, 10.208, 15.337], [3.822, 1.005, 18.158], [10.247, 3.667, 15.562], [5.102, 8.612, 13.439], [2.902, 9.299, 14.47], [8.155, 0.592, 16.199], [2.12, 2.405, 16.319]]}, "structure_after_r2SCAN": {"cell_angstrom": [10.5, 10.5, 29.0], "elements": "Si O O O O Si O Si O O O O O O O O Si O O O O Si Si O Si Si Si Si O O O O O O O O O Si O O O Si Si O O O Si O Si Si Si Si O O Si O O O O O O O Si Si O O Si Si O Si O O Hf O O O Hf O O Hf O Hf Hf Hf O O O Hf Hf Hf O O O O O O O O O O O Hf O Hf Hf O O O Hf Hf O Hf O Hf O O O O O Hf Hf O O O O O Hf O O O O Hf Hf O Hf O O O O O O O Hf Hf O O Ge Ge O Zr O O O Ge O O Zr O O Ge O O O O O Zr Zr O", "tags": "111110011001101000000000011101110111111111001001100110110110101100000001212111111121211212121212122122221121111111212222212221112212211122221222111111111111111111111111", "positions_angstrom": [[1.527, 9.397, 11.253], [5.81, 3.742, 10.862], [8.622, 1.346, 14.301], [1.93, 7.822, 11.217], [4.124, 0.306, 10.222], [8.188, 0.898, 6.746], [1.486, 5.811, 5.097], [3.418, 1.128, 11.423], [9.497, 7.131, 11.944], [5.612, 6.841, 7.094], [10.018, 4.666, 8.357], [8.126, 3.098, 9.653], [9.275, 4.914, 13.342], [2.063, 1.444, 7.717], [8.653, 9.111, 10.393], [3.98, 1.221, 5.769], [5.26, 0.381, 6.339], [0.76, 6.857, 7.413], [5.217, 0.581, 7.94], [10.128, 4.132, 5.85], [8.543, 2.496, 7.073], [6.962, 6.324, 7.892], [1.515, 7.2, 6.006], [6.756, 0.891, 5.934], [4.861, 9.972, 9.048], [2.429, 6.253, 10.967], [9.465, 2.443, 10.353], [7.91, 1.564, 12.868], [9.312, 0.175, 5.772], [2.322, 2.254, 10.966], [8.148, 5.162, 11.026], [4.044, 6.37, 11.183], [3.102, 7.544, 6.22], [0.109, 9.516, 11.997], [4.468, 2.027, 12.262], [2.621, 10.3, 12.183], [6.227, 9.379, 9.671], [8.49, 5.936, 12.374], [1.537, 10.2, 9.847], [10.275, 1.568, 9.241], [6.499, 5.371, 9.102], [5.532, 3.234, 12.379], [1.259, 4.335, 5.811], [4.125, 8.691, 8.355], [1.778, 5.841, 9.546], [7.865, 5.227, 7.027], [2.407, 1.551, 6.087], [8.272, 8.986, 13.175], [9.322, 4.85, 14.962], [0.943, 5.465, 8.234], [9.067, 4.085, 7.106], [7.719, 9.166, 9.079], [7.012, 2.908, 12.963], [0.387, 9.993, 7.636], [9.206, 8.719, 11.87], [8.878, 4.656, 18.195], [1.448, 0.438, 5.391], [8.93, 1.567, 11.611], [4.25, 0.413, 14.241], [7.754, 7.709, 8.325], [10.536, 3.487, 10.97], [8.077, 10.421, 8.091], [7.137, 4.312, 10.14], [1.431, 3.392, 11.788], [0.643, 8.482, 5.454], [5.111, 9.277, 6.015], [0.287, 9.986, 6.013], [4.492, 8.036, 6.898], [2.027, 2.975, 5.353], [0.948, 0.635, 8.638], [1.867, 4.512, 7.314], [1.994, 4.93, 11.857], [8.906, 9.743, 22.139], [3.786, 4.53, 17.927], [5.025, 9.736, 23.625], [9.111, 2.76, 19.996], [10.487, 0.932, 19.492], [9.304, 1.484, 17.763], [1.115, 6.332, 19.704], [2.577, 6.183, 18.349], [3.245, 7.174, 13.785], [5.24, 8.037, 19.582], [1.071, 0.982, 23.236], [2.657, 9.757, 18.283], [7.791, 0.994, 21.856], [9.121, 6.267, 20.107], [6.331, 4.143, 17.719], [6.322, 0.989, 23.25], [5.911, 4.335, 15.73], [3.663, 6.228, 22.145], [6.324, 9.639, 19.238], [2.216, 9.73, 23.663], [1.315, 4.462, 18.01], [5.025, 6.231, 23.627], [5.142, 2.623, 15.54], [2.218, 6.227, 23.664], [3.491, 9.656, 16.285], [7.47, 6.243, 23.677], [2.22, 2.728, 23.663], [3.916, 9.807, 20.005], [5.075, 4.487, 21.662], [1.073, 7.98, 23.24], [5.071, 0.984, 21.664], [1.072, 4.48, 23.239], [2.455, 2.726, 18.163], [6.521, 6.451, 19.045], [5.028, 2.739, 23.618], [9.158, 7.543, 17.927], [7.827, 2.807, 18.359], [10.431, 8.17, 19.557], [4.015, 6.1, 20.002], [5.383, 0.859, 19.527], [7.074, 6.47, 12.954], [10.534, 4.462, 19.557], [10.318, 0.994, 21.652], [6.431, 2.625, 19.778], [10.322, 7.988, 21.656], [5.075, 7.979, 21.667], [10.275, 9.743, 23.61], [6.322, 4.49, 23.252], [8.908, 6.243, 22.145], [3.79, 7.909, 18.256], [7.793, 7.991, 21.859], [7.471, 2.741, 23.672], [7.468, 9.741, 23.669], [9.209, 9.779, 19.98], [5.119, 4.354, 19.436], [4.861, 6.034, 15.449], [2.544, 0.98, 21.848], [10.277, 6.238, 23.618], [1.108, 2.709, 19.748], [8.906, 2.744, 22.141], [3.661, 9.73, 22.146], [1.469, 0.894, 18.064], [4.951, 0.739, 16.033], [2.102, 6.622, 16.385], [10.32, 4.491, 21.656], [2.549, 7.978, 21.855], [7.793, 4.496, 21.861], [2.545, 4.479, 21.85], [5.101, 4.475, 13.342], [10.279, 2.739, 23.612], [6.324, 7.987, 23.254], [3.661, 2.731, 22.141], [1.234, 9.724, 19.867], [6.748, 0.459, 12.546], [8.203, 6.264, 18.59], [1.478, 3.284, 14.902], [6.746, 1.268, 17.365], [5.077, 6.499, 12.874], [2.545, 4.594, 14.502], [1.154, 8.337, 17.848], [1.274, 8.897, 14.714], [6.662, 9.58, 13.588], [9.757, 6.315, 15.456], [1.276, 2.698, 13.256], [10.677, 7.969, 16.053], [7.848, 4.406, 15.482], [9.409, 9.481, 16.143], [3.118, 6.058, 15.133], [3.864, 2.787, 19.903], [6.629, 10.108, 15.303], [4.077, 1.028, 17.979], [10.371, 3.71, 15.447], [5.279, 8.556, 13.365], [3.169, 9.291, 14.297], [8.393, 0.554, 16.121], [2.284, 2.409, 16.136]]}, "run_times": ["melt and quench of 2 cells with the learned potential PET-MAD, 64 runs (168 atoms): 2,109 to 6,136 s each on 4 vCPUs (AMD EPYC, Intel Xeon).", "r²SCAN relaxation, 128 runs (168 atoms): 109 to 1,569 s each on 16 vCPUs (AMD EPYC, Intel Xeon).", "HSE06 single point, 4 runs (168 atoms): 424 to 1,477 s each on 16 vCPUs (AMD EPYC, Intel Xeon)."]}